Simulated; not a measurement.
{"material": "amorphous Ga₀.₇Zr₀.₃O₁.₄₁N₀.₁₆ on GaN", "family": "amorphous insulators on GaN and silicon carbide", "design": {"channel": "GaN", "host": "Ga", "guest": "Zr", "share": 0.3, "nitrogen": 0.1}, "what": "one cell of amorphous Ga₀.₇Zr₀.₃O₁.₄₁N₀.₁₆", "formula": "Ga31Zr13N7O62", "method": "Quenched from the melt with the learned potential PET-MAD, which also gave the vibrations, and relaxed with its cell in r²SCAN (our DFT code). The gap with vibrations is from one snapshot, so its difference from the gap at rest is noisy. A gap is at Γ. It passes over one filled level for every 20 anions, and up to as many empty ones that are spread over fewer than ten atoms. The optical permittivity is from r²SCAN in VASP.", "check_against_measurements": {"summary": "Barriers for holes were compared with 18 photoemission values from three groups, mostly of simple oxides on GaN. A change of insulator within one group's values was 0.63 eV off, against 1.03 eV for predicting no change, but among the metal oxides alone it was hardly better than predicting no change. Barriers for electrons failed the same check (1.6 eV off, no better than no change), and oxynitrides, the interface's own dipole and the other properties are unchecked.", "properties": {"barrier for holes": {"bar": "missed, with an error in a change of 0.63 eV, where 0.5 was allowed and predicting no change gives 1.03", "least_change_taken_as_resolved": "0.65 eV"}}, "failed": {"barrier for electrons": "an error in a change of 1.63 eV, against a bar of 0.50 and 1.60 for predicting no change"}}, "known_limit": "Against 12 measured cases on GaN and SiC, ten of this method's conduction edges were within about 0.8 eV, as often high as low. MgO's was about 3 eV too low, and that of an oxide of Al and Ti 1.5 eV too high. So a change in the barrier for electrons between insulators was no better than predicting none.", "caveats": ["By our own rule, a cell is partly crystallised if its cations' strongest Bragg peak is over half a perfect crystal's. Glassy ones have 0.15 to 0.4 of it, and some lie between.", "The hybrid's gaps of these glasses can miss those of real films by about 2 eV either way. Silica's is 9.9 eV against a measured 8.9 (Afanas'ev and Stesmans, 2000), and MgO's barriers on GaN are 2.3 eV for holes and 0.1 for electrons, against a measured 1.2 and 2.8 (Supardan and colleagues, 2019)."], "quench_ps": 14.1, "partly_crystallised": false, "density_g_cm3": 4.923, "optical_permittivity_zz": 3.774, "gap_ev": {"r2scan": 2.879, "hse06": 3.859, "dielectric_dependent_pbe0": 4.729, "dielectric_dependent_pbe0_with_vibrations": 4.638}, "cations": {"Ga": {"anions_around": 4.258, "median_bond_angstrom": 1.89}, "Zr": {"anions_around": 6.615, "median_bond_angstrom": 2.15}}, "largest_force_left_ev_angstrom": 0.014, "structure_from_learned_potential": {"lattice_angstrom": [[11.474, 0.0, 0.0], [0.0, 11.474, 0.0], [0.0, 0.0, 11.474]], "sites_fractional": [["Zr", 0.3838, 0.2023, 0.5134], ["Ga", 0.6486, 0.6602, 0.3459], ["Ga", 0.5244, 0.2594, 0.7984], ["Ga", 0.0539, 0.57, 0.0703], ["Ga", 0.8728, 0.7115, 0.1795], ["O", 0.8423, 0.3273, 0.6988], ["O", 0.8475, 0.9056, 0.5856], ["O", 0.124, 0.1732, 0.3389], ["Ga", 0.598, 0.1069, 0.2798], ["O", 0.077, 0.9112, 0.941], ["O", 0.9588, 0.0144, 0.7926], ["O", 0.2673, 0.9973, 0.0263], ["Ga", 0.0669, 0.3655, 0.8331], ["O", 0.4925, 0.0071, 0.0133], ["O", 0.3368, 0.8226, 0.1562], ["O", 0.6529, 0.9397, 0.4834], ["O", 0.6284, 0.4968, 0.933], ["O", 0.7503, 0.7626, 0.2683], ["O", 0.1475, 0.2027, 0.0738], ["Ga", 0.4187, 0.7804, 0.7035], ["O", 0.7334, 0.9178, 0.0681], ["Ga", 0.3156, 0.5284, 0.1589], ["Ga", 0.7353, 0.5562, 0.5922], ["Ga", 0.7352, 0.412, 0.8077], ["O", 0.2331, 0.039, 0.7984], ["O", 0.1985, 0.2705, 0.8646], ["Zr", 0.8643, 0.3142, 0.5251], ["O", 0.6269, 0.928, 0.7355], ["O", 0.1851, 0.6315, 0.1653], ["Ga", 0.9839, 0.8926, 0.6696], ["O", 0.7239, 0.6717, 0.7212], ["Zr", 0.6968, 0.8135, 0.6187], ["Ga", 0.2236, 0.3295, 0.0117], ["O", 0.226, 0.119, 0.5416], ["O", 0.1018, 0.4414, 0.9885], ["O", 0.1971, 0.4365, 0.2872], ["N", 0.1057, 0.9265, 0.5599], ["Zr", 0.1645, 0.8356, 0.0833], ["O", 0.9608, 0.8429, 0.1445], ["Zr", 0.339, 0.487, 0.4464], ["O", 0.5233, 0.7577, 0.3493], ["Ga", 0.4803, 0.4624, 0.9783], ["O", 0.7851, 0.82, 0.8754], ["Ga", 0.9717, 0.9929, 0.2115], ["Ga", 0.1086, 0.5758, 0.3135], ["N", 0.0237, 0.7446, 0.7327], ["O", 0.2575, 0.7599, 0.9407], ["O", 0.4074, 0.5378, 0.5873], ["N", 0.5909, 0.2537, 0.2115], ["Ga", 0.6759, 0.898, 0.2148], ["Ga", 0.4191, 0.7259, 0.9409], ["O", 0.8149, 0.6407, 0.0548], ["O", 0.9755, 0.5868, 0.2192], ["O", 0.9404, 0.145, 0.5494], ["O", 0.6321, 0.5165, 0.2852], ["O", 0.4916, 0.1028, 0.82], ["Ga", 0.0743, 0.0682, 0.4714], ["Zr", 0.8283, 0.153, 0.7682], ["O", 0.5789, 0.7562, 0.9702], ["O", 0.8485, 0.5221, 0.8517], ["O", 0.9801, 0.2299, 0.8564], ["O", 0.3734, 0.5864, 0.2977], ["O", 0.9528, 0.0105, 0.3674], ["N", 0.1558, 0.62, 0.4691], ["O", 0.3509, 0.1312, 0.2078], ["Zr", 0.6206, 0.9296, 0.9164], ["O", 0.9631, 0.065, 0.0637], ["O", 0.7606, 0.0526, 0.8958], ["Ga", 0.1321, 0.3232, 0.3901], ["Ga", 0.5602, 0.0637, 0.6698], ["Ga", 0.1888, 0.7821, 0.5184], ["N", 0.0076, 0.3955, 0.4574], ["O", 0.2571, 0.3407, 0.4968], ["O", 0.7352, 0.4318, 0.4856], ["O", 0.754, 0.2232, 0.4128], ["O", 0.5153, 0.7938, 0.5816], ["O", 0.8994, 0.5653, 0.6], ["Ga", 0.0502, 0.5171, 0.5574], ["Ga", 0.3763, 0.7473, 0.2917], ["Ga", 0.4052, 0.9769, 0.1432], ["Zr", 0.7982, 0.0485, 0.4638], ["O", 0.6334, 0.4664, 0.6896], ["O", 0.4968, 0.1116, 0.4168], ["O", 0.679, 0.2657, 0.8419], ["Zr", 0.6303, 0.3633, 0.3572], ["N", 0.3652, 0.3793, 0.0852], ["O", 0.7148, 0.1164, 0.6333], ["O", 0.4166, 0.0134, 0.597], ["O", 0.2699, 0.8139, 0.6621], ["O", 0.1375, 0.9681, 0.2106], ["O", 0.4933, 0.2363, 0.6406], ["Ga", 0.4388, 0.2619, 0.1731], ["Ga", 0.1233, 0.7651, 0.8535], ["Ga", 0.2451, 0.988, 0.6433], ["Zr", 0.4842, 0.9184, 0.4443], ["O", 0.4401, 0.3936, 0.8323], ["O", 0.4071, 0.5939, 0.0374], ["O", 0.4405, 0.6471, 0.7949], ["O", 0.0707, 0.4856, 0.7278], ["N", 0.5266, 0.9582, 0.2534], ["O", 0.4613, 0.3572, 0.4117], ["Ga", 0.9448, 0.6035, 0.7505], ["Ga", 0.3673, 0.0096, 0.8925], ["O", 0.745, 0.0295, 0.2888], ["O", 0.0467, 0.7021, 0.9883], ["Ga", 0.1911, 0.1186, 0.2012], ["Zr", 0.885, 0.9329, 0.9634], ["Ga", 0.4838, 0.5111, 0.7223], ["Zr", 0.7222, 0.6561, 0.9169], ["O", 0.3109, 0.8328, 0.4137], ["Zr", 0.101, 0.1023, 0.9181], ["O", 0.7043, 0.6772, 0.4929], ["O", 0.435, 0.8699, 0.8416]]}, "structure_after_r2scan": {"lattice_angstrom": [[11.317, 0.088, 0.27], [0.088, 11.454, 0.116], [0.27, 0.116, 11.556]], "sites_fractional": [["Zr", 0.3853, 0.2054, 0.5167], ["Ga", 0.6497, 0.659, 0.3482], ["Ga", 0.5232, 0.2595, 0.7955], ["Ga", 0.0644, 0.5686, 0.0753], ["Ga", 0.8759, 0.7068, 0.1732], ["O", 0.8416, 0.3298, 0.691], ["O", 0.8503, 0.9021, 0.585], ["O", 0.135, 0.1733, 0.3409], ["Ga", 0.6134, 0.1087, 0.2802], ["O", 0.0703, 0.9089, 0.9379], ["O", 0.9559, 0.0142, 0.7885], ["O", 0.2453, 0.0089, 0.0184], ["Ga", 0.0709, 0.3647, 0.8346], ["O", 0.4819, 0.0023, 0.0128], ["O", 0.3333, 0.8338, 0.1624], ["O", 0.6582, 0.9399, 0.4773], ["O", 0.6279, 0.494, 0.9316], ["O", 0.7558, 0.7598, 0.2709], ["O", 0.1368, 0.2087, 0.0797], ["Ga", 0.4178, 0.7841, 0.7062], ["O", 0.7253, 0.9159, 0.0636], ["Ga", 0.3158, 0.524, 0.1652], ["Ga", 0.7384, 0.5529, 0.5905], ["Ga", 0.7328, 0.4138, 0.8089], ["O", 0.2304, 0.0399, 0.7956], ["O", 0.2026, 0.2677, 0.8683], ["Zr", 0.8646, 0.3126, 0.5195], ["O", 0.6276, 0.9244, 0.7324], ["O", 0.1858, 0.6355, 0.1692], ["Ga", 0.9828, 0.8915, 0.6731], ["O", 0.7246, 0.6715, 0.7212], ["Zr", 0.6983, 0.8091, 0.6155], ["Ga", 0.2255, 0.3271, 0.013], ["O", 0.2268, 0.1216, 0.5437], ["O", 0.1081, 0.4439, 0.9867], ["O", 0.2034, 0.439, 0.2841], ["N", 0.1077, 0.9273, 0.5612], ["Zr", 0.1559, 0.8425, 0.0854], ["O", 0.9559, 0.8456, 0.1468], ["Zr", 0.3399, 0.4932, 0.4498], ["O", 0.5234, 0.7589, 0.3483], ["Ga", 0.477, 0.4589, 0.9764], ["O", 0.7866, 0.8178, 0.8748], ["Ga", 0.9485, 0.9979, 0.2136], ["Ga", 0.1038, 0.574, 0.3185], ["N", 0.0259, 0.7431, 0.7366], ["O", 0.2537, 0.7628, 0.9455], ["O", 0.406, 0.5417, 0.588], ["N", 0.5956, 0.2546, 0.2111], ["Ga", 0.6839, 0.8937, 0.215], ["Ga", 0.4149, 0.7243, 0.9414], ["O", 0.8048, 0.6392, 0.0592], ["O", 0.974, 0.5809, 0.2214], ["O", 0.9409, 0.1451, 0.5529], ["O", 0.6342, 0.5186, 0.2851], ["O", 0.4917, 0.102, 0.8222], ["Ga", 0.0798, 0.0684, 0.4716], ["Zr", 0.831, 0.1554, 0.7639], ["O", 0.5739, 0.7549, 0.9686], ["O", 0.8486, 0.5192, 0.8511], ["O", 0.9782, 0.2326, 0.8541], ["O", 0.3769, 0.588, 0.2965], ["O", 0.9593, 0.0154, 0.3723], ["N", 0.1593, 0.6186, 0.4689], ["O", 0.3509, 0.1248, 0.2001], ["Zr", 0.6164, 0.9291, 0.9122], ["O", 0.955, 0.0648, 0.0591], ["O", 0.7539, 0.0523, 0.8905], ["Ga", 0.1393, 0.3227, 0.3883], ["Ga", 0.5601, 0.063, 0.6708], ["Ga", 0.1897, 0.7805, 0.5236], ["N", 0.0096, 0.4006, 0.4506], ["O", 0.2549, 0.3458, 0.4983], ["O", 0.7356, 0.4306, 0.4818], ["O", 0.7575, 0.2185, 0.408], ["O", 0.5165, 0.7947, 0.5808], ["O", 0.9025, 0.5694, 0.5991], ["Ga", 0.0539, 0.5109, 0.5585], ["Ga", 0.3758, 0.7491, 0.2922], ["Ga", 0.4173, 0.9752, 0.1553], ["Zr", 0.804, 0.046, 0.4665], ["O", 0.6331, 0.4667, 0.6897], ["O", 0.4983, 0.1145, 0.4147], ["O", 0.6771, 0.2656, 0.8394], ["Zr", 0.6343, 0.3635, 0.3528], ["N", 0.3669, 0.3728, 0.0853], ["O", 0.7168, 0.1164, 0.6332], ["O", 0.4192, 0.0142, 0.599], ["O", 0.2685, 0.8131, 0.6642], ["O", 0.1228, 0.9706, 0.2091], ["O", 0.4926, 0.2361, 0.6413], ["Ga", 0.4445, 0.2544, 0.1686], ["Ga", 0.1186, 0.7641, 0.859], ["Ga", 0.2425, 0.9875, 0.6447], ["Zr", 0.4857, 0.9196, 0.4456], ["O", 0.4371, 0.3947, 0.8328], ["O", 0.4039, 0.5907, 0.0379], ["O", 0.4378, 0.6482, 0.7957], ["O", 0.0735, 0.4819, 0.7239], ["N", 0.5387, 0.9629, 0.2585], ["O", 0.4653, 0.3604, 0.4168], ["Ga", 0.9448, 0.6039, 0.7479], ["Ga", 0.3599, 0.0103, 0.8933], ["O", 0.7677, 0.0232, 0.2764], ["O", 0.0412, 0.7015, 0.9963], ["Ga", 0.1875, 0.1149, 0.1963], ["Zr", 0.8798, 0.9345, 0.959], ["Ga", 0.4796, 0.5135, 0.7212], ["Zr", 0.7226, 0.6548, 0.9194], ["O", 0.3133, 0.8362, 0.4166], ["Zr", 0.0992, 0.1028, 0.9243], ["O", 0.705, 0.6741, 0.4917], ["O", 0.4316, 0.8714, 0.8413]]}, "run_times": ["r²SCAN and HSE06 on the channel's crystal in our DFT code (4 atoms): 11 s on 16 vCPUs (Intel Xeon).", "melt, quench and vibrations of the glass with PET-MAD, 6 runs (113 atoms): 1,336 to 2,490 s each on 4 vCPUs (AMD EPYC, Intel Xeon).", "r²SCAN relaxation of the glass in our DFT code, 6 runs (113 atoms): 384 to 1,225 s each on 16 vCPUs (Intel Xeon).", "levels of the glass in our DFT code, once with HSE06 and twice with dielectric-dependent PBE0, 6 runs (113 atoms): 429 to 1,126 s each on 16 vCPUs (Intel Xeon).", "melt and quench of the insulator on the channel with PET-MAD, 10 runs (295 atoms): 810 to 1,778 s each on 16 vCPUs (AMD EPYC, Intel Xeon).", "r²SCAN relaxation of the stack in our DFT code, 10 runs (385 atoms): 361 to 1,089 s each on 16 vCPUs (Intel Xeon)."]}